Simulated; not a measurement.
{"material": "amorphous SiO₂/largely crystalline HfO₂ with an oxide layer of 50% Al and 50% Ca, at 3.6×10¹⁴ cations/cm²", "family": "thinner and thicker dipole layers between amorphous silica and largely crystalline hafnia", "design": {"dopant": "Al", "codopant": "Ca", "share": 50, "cations": 4}, "added_cations_1e14_per_cm2": {"Al": 1.81, "Ca": 1.81}, "method": "Learned potentials made this structure. NEP89 quenched the two films, and PET-MAD relaxed them, and then, with every mass set to 25 u, melted the middle of the stack at 5000 K, held it at 3200 K for 4.5 ps, cooled it to 1400 K in 9 ps and then to 100 K, and relaxed it. r²SCAN at 500 eV (PAW, Γ point, dipole correction) then relaxed it for up to 12 steps, towards 0.12 eV/Å. Atoms tagged 0 stayed where the potentials put them, and those tagged 2 moved as one body. The undoped stacks' and crystalline oxides' values were calculated beforehand in the DFT code, with the same PAW files. A threshold shift is the vacuum step of a blank, which is the same stack with a layer of HfO₂, less this stack's. The blank's layer has as many cations as this one. What HSE06 adds to the blank is taken from a blank with eight. No cell was tested for whether bonds still join the silica to the hafnia.", "check_against_measurements": "At this dose the method failed its check. With La, Al and Y, mean shifts from the blank were 0.165 V off, where predicting no shift gives 0.166, though the three came out in the measured order. From the stack with no layer, which wasn't the check's zero, they were 0.05 V off. The measured values were interpolated or scaled from other doses, and the other elements and quantities are unchecked at this one. Measured with Al alone, in other stacks: +40 mV for each 10¹⁴/cm² (Suarez-Segovia et al., IEEE Electron Device Letters), and +0.12 V for 0.56 nm of its oxide (Zheng et al., IEEE Transactions on Electron Devices, 2022). No measured shift was compared for Ca.", "limits": "There is no silicon channel, gate metal or fixed charge, and the layer was put at the interface by hand. The potentials have no explicit long-range electrostatics. PET-MAD's energies favour large dipoles more than r²SCAN's do, so it probably exaggerates differences between layers. The slab's free faces can set its gap. The melt's height is fixed by an assumed volume for each oxide, which the added thickness mostly repeats.", "note": "This is one small glass. Its step scatters from glass to glass by 0.6 to 1.2 V, depending on the layer, so only the mean of many is a prediction. A state's shares are as the DFT code divides it among the atoms, and another division would give other shares.", "zero_of_the_shifts": "The blank only adds HfO₂ to HfO₂, which should shift nothing, yet its vacuum step lies 0.21 ± 0.05 V from that of the stack with no layer, for an unknown cause. So the zero of these shifts is unsure by about that much, and those from the blank were mostly more negative than the measured ones.", "threshold_shift_of_all_cells_V": {"mean": -0.305, "standard_error": 0.076, "cells": 128, "mean_from_the_stack_with_no_layer": -0.091}, "r2SCAN": {"vacuum_step_hafnia_less_silica_eV": -2.153, "slab_gap_eV": 3.134, "highest_filled_state_shares": {"O": 0.93, "Si": 0.05, "Hf": 0.0, "Al": 0.0, "Ca": 0.02}, "lowest_empty_state_shares": {"O": 0.42, "Si": 0.0, "Hf": 0.58, "Al": 0.0, "Ca": 0.0}, "threshold_shift_V": 0.538, "largest_force_left_eV_per_angstrom": 0.381, "dopants": {"Al": {"effective_coordination_number": 4.17, "oxygen_bond_angstrom": 1.822, "share_of_its_oxygens_on_Si": 0.22, "share_of_its_oxygens_on_Hf": 0.89}, "Ca": {"effective_coordination_number": 4.45, "oxygen_bond_angstrom": 2.333, "share_of_its_oxygens_on_Si": 0.7, "share_of_its_oxygens_on_Hf": 0.6}}, "Si_O_Si_bridges": 41, "oxygens_on_one_Si": 14, "O_O_bonds": 0}, "structure_from_the_learned_potentials": {"cell_angstrom": [10.5, 10.5, 28.0], "elements": "O O Si O O O O Si O O O Si O O O Si O Si Si O O O O O O O Si O Si Si O O O Si O O Si O Si O Si O O O O Si O O Si O Si O O O O Si O O Si O O Si Si O O Si Si O Si Si O O O O Hf O O O O O O O O O Hf Hf O Hf Hf O O Hf O Hf O O O Hf O Hf Hf O O O O O O Hf Hf O O O Hf Hf O O Hf O Hf O O Hf O O O Hf O O O O Hf Hf O Hf O O O Hf O O O O Hf Hf Al O Al O Ca Ca O O O", "tags": "100010011000011001001011001001101010111110011001111100111000010011110011221211122212221211122112112121212221221112121211222212211112221121112121111111111", "positions_angstrom": [[6.394, 9.038, 10.138], [10.329, 9.98, 5.683], [3.38, 1.358, 6.386], [6.757, 5.049, 8.58], [0.762, 9.383, 10.165], [6.169, 8.656, 5.883], [4.841, 9.188, 8.065], [3.535, 6.973, 14.045], [3.781, 4.624, 12.366], [3.032, 5.545, 5.458], [8.821, 7.913, 5.759], [7.364, 7.682, 6.426], [7.902, 3.769, 6.611], [8.022, 7.122, 10.555], [3.616, 1.809, 10.74], [0.332, 0.782, 6.501], [10.494, 8.426, 7.791], [4.373, 2.028, 9.32], [10.331, 9.633, 8.88], [9.469, 2.91, 8.607], [9.192, 4.887, 10.382], [4.723, 3.605, 9.207], [4.488, 5.974, 10.15], [5.614, 0.948, 9.329], [10.488, 4.592, 6.903], [1.016, 7.548, 5.492], [10.135, 3.672, 9.897], [3.54, 8.05, 6.12], [9.413, 3.357, 7.046], [3.448, 5.988, 11.449], [2.026, 6.374, 14.289], [0.295, 0.471, 8.105], [10.493, 2.764, 11.182], [10.304, 8.426, 6.161], [1.922, 6.108, 11.141], [1.853, 0.997, 6.065], [0.694, 9.848, 11.719], [3.889, 7.222, 12.479], [3.568, 0.376, 11.54], [8.261, 5.551, 12.713], [9.787, 1.899, 12.395], [9.912, 2.078, 6.179], [6.963, 6.157, 6.122], [6.578, 4.749, 11.026], [0.947, 4.421, 9.338], [3.625, 4.202, 6.224], [1.872, 6.428, 7.623], [5.7, 7.238, 18.374], [7.705, 8.349, 9.533], [3.888, 9.753, 10.405], [5.586, 4.856, 9.731], [9.918, 0.356, 11.912], [3.558, 1.579, 7.993], [3.666, 2.724, 5.534], [5.557, 3.451, 13.941], [5.195, 9.864, 9.472], [4.709, 0.2, 12.689], [4.324, 0.111, 5.919], [2.386, 6.914, 6.139], [5.187, 4.408, 6.591], [7.48, 7.823, 8.026], [8.071, 9.04, 15.726], [4.714, 9.126, 6.464], [2.556, 3.998, 7.447], [8.682, 0.016, 16.286], [7.97, 5.603, 11.139], [4.208, 4.338, 13.907], [10.454, 1.942, 13.896], [6.7, 4.818, 6.968], [1.29, 4.928, 7.859], [0.612, 8.65, 12.77], [8.814, 9.525, 9.44], [6.426, 5.886, 22.478], [1.175, 8.64, 20.717], [1.059, 6.258, 18.478], [1.167, 5.912, 20.526], [5.081, 4.327, 16.834], [8.301, 2.498, 12.603], [0.009, 4.48, 18.866], [4.679, 8.641, 20.706], [4.678, 0.666, 20.521], [6.426, 0.635, 22.473], [6.623, 2.063, 18.014], [2.923, 5.887, 22.472], [9.928, 9.759, 21.015], [8.174, 1.922, 22.11], [4.653, 0.815, 16.287], [8.174, 7.171, 22.108], [8.29, 0.504, 18.387], [6.392, 10.055, 18.847], [2.948, 1.963, 17.977], [4.675, 1.924, 22.104], [4.674, 3.39, 20.715], [2.687, 1.796, 15.892], [7.882, 8.028, 17.001], [9.925, 8.324, 22.542], [0.715, 5.986, 16.538], [7.901, 6.812, 18.59], [6.423, 8.327, 22.529], [4.826, 0.932, 18.297], [4.675, 7.176, 22.099], [7.437, 5.282, 15.253], [6.423, 3.076, 22.539], [2.896, 3.706, 14.775], [1.171, 3.387, 20.715], [9.922, 5.882, 22.478], [8.181, 8.636, 20.717], [4.545, 5.455, 18.346], [9.92, 4.506, 21.008], [9.922, 3.074, 22.535], [3.574, 9.806, 18.696], [8.45, 5.315, 17.443], [6.983, 3.857, 17.035], [2.922, 4.508, 21.008], [9.676, 9.877, 18.982], [2.929, 8.326, 22.529], [4.779, 10.096, 14.564], [9.929, 0.634, 22.487], [9.895, 1.772, 15.805], [2.731, 4.535, 18.862], [2.923, 3.076, 22.535], [2.928, 9.759, 21.004], [8.181, 0.66, 20.53], [4.676, 5.911, 20.522], [9.218, 8.123, 14.952], [1.174, 1.923, 22.107], [2.93, 0.635, 22.471], [9.875, 7.18, 18.744], [2.92, 0.43, 14.54], [6.454, 4.816, 18.924], [7.491, 3.9, 13.766], [6.425, 4.508, 21.009], [8.172, 3.383, 20.715], [1.172, 7.173, 22.106], [3.093, 7.064, 18.37], [8.111, 2.846, 15.538], [8.173, 5.911, 20.526], [1.038, 2.846, 18.443], [6.676, 9.394, 14.989], [1.032, 0.656, 16.197], [1.171, 0.664, 20.526], [1.01, 3.25, 16.386], [6.432, 9.759, 21.004], [9.177, 6.176, 15.659], [1.361, 4.874, 15.222], [3.696, 8.395, 14.823], [4.351, 8.273, 18.752], [9.719, 1.999, 17.958], [1.369, 9.279, 14.784], [0.311, 6.425, 12.497], [4.512, 5.8, 14.6], [10.246, 5.011, 14.434], [2.051, 0.192, 12.042]]}, "structure_after_r2SCAN": {"cell_angstrom": [10.5, 10.5, 28.0], "elements": "O O Si O O O O Si O O O Si O O O Si O Si Si O O O O O O O Si O Si Si O O O Si O O Si O Si O Si O O O O Si O O Si O Si O O O O Si O O Si O O Si Si O O Si Si O Si Si O O O O Hf O O O O O O O O O Hf Hf O Hf Hf O O Hf O Hf O O O Hf O Hf Hf O O O O O O Hf Hf O O O Hf Hf O O Hf O Hf O O Hf O O O Hf O O O O Hf Hf O Hf O O O Hf O O O O Hf Hf Al O Al O Ca Ca O O O", "tags": "100010011000011001001011001001101010111110011001111100111000010011110011221211122212221211122112112121212221221112121211222212211112221121112121111111111", "positions_angstrom": [[6.38, 9.068, 10.134], [10.329, 9.98, 5.683], [3.38, 1.358, 6.386], [6.757, 5.049, 8.58], [0.757, 9.428, 10.182], [6.169, 8.656, 5.883], [4.841, 9.188, 8.065], [3.625, 7.456, 13.892], [3.932, 4.956, 12.397], [3.032, 5.545, 5.458], [8.821, 7.913, 5.759], [7.364, 7.682, 6.426], [7.902, 3.769, 6.611], [8.06, 7.195, 10.534], [3.522, 1.841, 10.705], [0.332, 0.782, 6.501], [10.494, 8.426, 7.791], [4.345, 2.043, 9.318], [10.331, 9.633, 8.88], [9.469, 2.91, 8.607], [9.155, 4.929, 10.264], [4.723, 3.605, 9.207], [4.557, 6.065, 10.076], [5.587, 0.969, 9.364], [10.488, 4.592, 6.903], [1.016, 7.548, 5.492], [10.126, 3.714, 9.87], [3.54, 8.05, 6.12], [9.413, 3.357, 7.046], [3.537, 6.221, 11.378], [2.179, 6.771, 14.201], [0.295, 0.471, 8.105], [10.481, 2.882, 11.202], [10.304, 8.426, 6.161], [2.013, 6.253, 11.051], [1.853, 0.997, 6.065], [0.653, 9.917, 11.713], [3.925, 7.559, 12.299], [3.568, 0.426, 11.518], [8.413, 5.671, 12.633], [9.836, 2.033, 12.442], [9.912, 2.078, 6.179], [6.963, 6.157, 6.122], [6.598, 4.824, 11.037], [0.956, 4.446, 9.345], [3.625, 4.202, 6.224], [1.872, 6.428, 7.623], [5.88, 7.948, 18.378], [7.692, 8.397, 9.512], [3.847, 9.793, 10.386], [5.595, 4.87, 9.729], [9.941, 0.496, 11.926], [3.558, 1.579, 7.993], [3.666, 2.724, 5.534], [5.688, 3.893, 14.072], [5.172, 9.88, 9.47], [4.785, 0.34, 12.59], [4.324, 0.111, 5.919], [2.386, 6.914, 6.139], [5.187, 4.408, 6.591], [7.48, 7.823, 8.026], [8.163, 9.727, 15.834], [4.714, 9.126, 6.464], [2.556, 3.998, 7.447], [8.909, 0.683, 16.154], [7.999, 5.675, 11.076], [4.382, 4.842, 13.948], [10.632, 2.071, 13.88], [6.7, 4.818, 6.968], [1.29, 4.928, 7.859], [0.507, 8.791, 12.823], [8.811, 9.564, 9.429], [6.581, 6.621, 22.468], [1.331, 9.375, 20.707], [1.283, 6.891, 18.429], [1.323, 6.647, 20.516], [5.252, 5.034, 16.819], [8.375, 2.644, 12.771], [0.158, 5.137, 18.842], [4.835, 9.377, 20.695], [4.833, 1.402, 20.51], [6.581, 1.371, 22.463], [6.765, 2.705, 17.959], [3.078, 6.622, 22.462], [10.084, 10.495, 21.005], [8.329, 2.658, 22.1], [4.726, 1.264, 16.372], [8.33, 7.907, 22.097], [8.428, 0.994, 18.31], [6.482, 10.763, 18.92], [3.129, 2.673, 18.048], [4.831, 2.66, 22.094], [4.83, 4.125, 20.705], [2.913, 2.383, 15.943], [8.006, 9.302, 17.413], [10.081, 9.06, 22.532], [0.874, 6.526, 16.506], [8.159, 7.674, 18.635], [6.579, 9.062, 22.519], [4.971, 1.642, 18.334], [4.831, 7.912, 22.089], [7.622, 5.713, 15.207], [6.579, 3.812, 22.529], [3.091, 4.275, 14.866], [1.327, 4.123, 20.704], [10.078, 6.618, 22.468], [8.337, 9.372, 20.707], [4.725, 6.172, 18.335], [10.076, 5.242, 20.997], [10.077, 3.81, 22.525], [3.684, 10.5, 18.775], [8.506, 6.19, 17.402], [7.126, 4.539, 17.074], [3.077, 5.243, 20.997], [9.898, 10.571, 18.999], [3.084, 9.061, 22.518], [4.886, 10.596, 14.535], [10.084, 1.369, 22.476], [10.115, 2.364, 15.824], [2.895, 5.283, 18.863], [3.078, 3.811, 22.524], [3.084, 10.494, 20.993], [8.336, 1.396, 20.519], [4.832, 6.647, 20.512], [9.127, 8.572, 15.2], [1.329, 2.658, 22.096], [3.085, 1.37, 22.461], [10.118, 7.883, 18.696], [3.204, 1.203, 14.418], [6.582, 5.435, 18.929], [7.638, 4.192, 13.817], [6.581, 5.243, 20.999], [8.327, 4.118, 20.705], [1.328, 7.909, 22.096], [3.272, 7.776, 18.318], [8.343, 3.397, 15.626], [8.328, 6.646, 20.515], [1.167, 3.448, 18.479], [6.769, 10.0, 15.072], [1.295, 1.238, 16.196], [1.326, 1.4, 20.515], [1.195, 3.823, 16.415], [6.587, 10.494, 20.994], [9.357, 6.622, 15.587], [1.55, 5.387, 15.227], [3.752, 8.93, 14.608], [4.518, 8.994, 18.754], [9.908, 2.557, 17.956], [1.504, 10.195, 14.464], [0.423, 6.592, 12.399], [4.699, 6.368, 14.48], [10.436, 5.378, 14.431], [2.075, 0.167, 12.135]]}, "run_times": ["melt and quench of 2 cells with the learned potential PET-MAD, 64 runs (153 atoms): 3,004 to 7,152 s each on 4 vCPUs (AMD EPYC).", "r²SCAN relaxation, 128 runs (153 atoms): 80 to 699 s each on 16 vCPUs (AMD EPYC, Intel Xeon).", "HSE06 single point, 4 runs (153 atoms): 375 to 753 s each on 16 vCPUs (AMD EPYC, Intel Xeon)."]}